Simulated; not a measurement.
{"formula": "CsGdS2", "space_group": "P6_3/mmc", "property": "lattice thermal conductivity", "of": {"temperature_K": 300}, "method": {"name": "the phonons' Boltzmann equation with three-phonon, four-phonon and isotope scattering but none by spins, and wave-like tunnelling between branches, on forces from r²SCAN+rVV10", "program": "The DFT code, phono3py 4.13 and FourPhonon 1.3, with our own scripts for the force constants", "known_error": "In our test of r²SCAN near 300 K on 44 crystals that are bonded in three dimensions, it lay typically 13% above single crystals' measured values and 50% above polycrystals', and one in ten was off by a factor of 2. None of those was a metal or a magnet, or held hydrogen."}, "notes": ["The conductivity is a mean over directions, for the perfect lattice as it is at 0 K, whether or not that survives to this temperature.", "The force constants were fitted to the forces in 40 randomly displaced supercells, with Born charges found by perturbation theory with PBEsol, on the crystal as relaxed in that.", "The strongest bonds set the cubic forces' share, which says little of a loosely held atom.", "The carriers' medians are weighted by the heat that each mode carries, and that of the free path needn't be the product of the other two. These medians follow whichever modes still carry the heat, so more scattering can raise them.", "Branches are counted from the lowest at each wavevector.", "The phonons' mesh has 1,445 wavevectors, and a listed mode's share of the heat is that of all its equivalent wavevectors together. The modes nearest Γ also stand for the longer waves that the mesh misses, so their shares, and those of the lowest frequencies, depend on the mesh.", "Tunnelling between branches is in the conductivity, and is left out of the shares of the heat and of the medians.", "The grains' walls are taken to scatter every phonon. The values by axis within one grain include tunnelling.", "The heat capacity and the diffusivity too are the vibrations' alone.", "Wavevectors q are in the reciprocal axes of the conventional cell.", "The remaining notes are on the crystal's structure and ground state.", "The gap in r²SCAN+rVV10 is typically 20 to 30% too narrow, by our tests.", "r²SCAN+rVV10 can choose the wrong magnetic order, or give one to a crystal that really has none."], "caution": "Some of these results are doubtful; see the notes after them.", "values": {"conductivity_W_per_m_K": 3.9, "conductivity_by_axis_W_per_m_K": {"a": 4.5, "b": 4.5, "c": 2.5}, "isotopically_pure_conductivity_W_per_m_K": 3.9, "conductivity_in_100_nm_grains_W_per_m_K": 2.7, "conductivity_by_axis_within_one_100_nm_grain_W_per_m_K": {"a": 3.2, "b": 3.2, "c": 1.5}, "frequency_below_which_heat_is_carried_in_100_nm_grains_cm-1": {"50%": 59, "90%": 113}, "percent_of_heat_by_the_lowest_three_branches_in_100_nm_grains": 38, "lattice_thermal_diffusivity_mm2_per_s": 2.9, "isochoric_heat_capacity_MJ_per_m3_K": 1.34, "heat_carriers": {"median_free_path_nm": 26, "median_speed_km_per_s": 2.0, "median_lifetime_ps": 14, "percent_of_heat_capacity_that_carries_half_the_heat": 2.9}, "frequency_below_which_heat_is_carried_cm-1": {"50%": 51, "90%": 105}, "percent_of_heat_by_frequency_cm-1": {"0 to 20": 10, "20 to 40": 27, "40 to 60": 25, "60 to 80": 13, "80 to 100": 13, "100 to 120": 6, "120 to 140": 2, "over 140": 4}, "percent_of_heat_by_branch": {"1": 12, "2": 17, "3": 19, "4": 6, "5": 7, "6": 3, "7 to 24": 35}, "modes_that_carry_the_most_heat": [{"branch": 3, "at": "q = (1/17, 0, 0)", "equivalent_wavevectors": 6, "frequency_cm-1": 22, "speed_km_per_s": 3.9, "lifetime_ps": 95, "percent_of_heat": 5.4}, {"branch": 2, "at": "q = (1/17, 0, 1/5)", "equivalent_wavevectors": 12, "frequency_cm-1": 16, "speed_km_per_s": 2.3, "lifetime_ps": 100, "percent_of_heat": 3.2}, {"branch": 3, "at": "q = (1/17, 0, 1/5)", "equivalent_wavevectors": 12, "frequency_cm-1": 27, "speed_km_per_s": 3.9, "lifetime_ps": 29, "percent_of_heat": 2.6}, {"branch": 2, "at": "q = (1/17, 0, 0)", "equivalent_wavevectors": 6, "frequency_cm-1": 13, "speed_km_per_s": 2.2, "lifetime_ps": 130, "percent_of_heat": 2.4}, {"branch": 3, "at": "q = (0, 0, 1/5)", "equivalent_wavevectors": 2, "frequency_cm-1": 17, "speed_km_per_s": 4.1, "lifetime_ps": 130, "percent_of_heat": 2.1}, {"branch": 5, "at": "q = (1/17, 0, 2/5)", "equivalent_wavevectors": 12, "frequency_cm-1": 39, "speed_km_per_s": 3.7, "lifetime_ps": 18, "percent_of_heat": 1.2}, {"branch": 1, "at": "q = (1/17, 0, 1/5)", "equivalent_wavevectors": 12, "frequency_cm-1": 16, "speed_km_per_s": 2.2, "lifetime_ps": 40, "percent_of_heat": 1.2}, {"branch": 2, "at": "q = (1/17, 1/17, 2/5)", "equivalent_wavevectors": 12, "frequency_cm-1": 28, "speed_km_per_s": 2.0, "lifetime_ps": 65, "percent_of_heat": 1.1}], "heat_capacity_weighted_anharmonic_linewidth_percent_of_frequency": 1.6, "cubic_forces_at_classical_thermal_displacements_percent_of_harmonic": 20, "four_phonon_percent_of_heat_carrying_phonons_scattering": 10, "tunnelling_percent_of_conductivity": 2}, "structure": {"cell": {"a": 4.104, "c": 16.028}, "sites": [["Cs", "2c", "1/3", "2/3", 0.25], ["Gd", "2a", 0, 0, 0], ["S", "4f", "1/3", "2/3", 0.5924]], "relaxed_in": "r²SCAN+rVV10", "starting_structure": "a measured one from the Crystallography Open Database"}, "ground_state": {"method": "r²SCAN+rVV10", "program": "dft", "energy_above_hull_meV_per_atom": 0, "magnetic_order": "antiferromagnetic"}, "notes_on_the_results": {"notes": ["The forces are those of the antiferromagnetic state that was calculated, at 0 K. Its spins then have less symmetry than the crystal, so the fit averages the force constants over their domains, and misses the harmonic forces by 0.8%. Heat that the spins carry is left out, and so is their scattering of phonons. That scattering would lower the lattice's part, above all where the spins are disordered. In our test at 300 K, MnF₂, MnO and MnTe, and NiO and Fe₂O₃ with a U, came out at 0.7 to 1.4 times their measured conductivities, but Cr₂O₃ at 3.4 times.", "The conductivity would be 14% higher without four-phonon scattering, and 6% lower in the relaxation-time approximation.", "Our own correction for the longest sound waves, which phono3py's mesh samples poorly, gives 8% of the conductivity.", "By the fitted force constants, the lowest optical mode at Γ is 38 cm⁻¹, moving the atoms mostly perpendicular to c, with 78% of its kinetic energy on Gd and 22% on S; and the lowest mode of the waves that double the cell, at A, is 22 cm⁻¹, moving the atoms mostly perpendicular to c, with 49% of its kinetic energy on Gd, 33% on Cs and 18% on S. Under 40 cm⁻¹ the fit can be off by tens of cm⁻¹, and can hide a weak instability. A mode can be low because its atoms are heavy, so these shares needn't show which atom is held most loosely.", "A separate calculation of its harmonic spectrum, by frozen waves, found no imaginary mode at its own wavevectors."]}, "run_times": {"this_property": ["Drawing of randomly displaced supercells: 1 s on 4 vCPUs (AMD EPYC).", "r²SCAN+rVV10 single point, 44 runs (spin-polarised): from 12 s (48 atoms, 4 k-points) to 5.3 min (80 atoms, 12 k-points) on 16 vCPUs, summing to 35 min.", "PBEsol single point, 2 runs (16 atoms, spin-polarised): 17 s (24 k-points) and 33 s (100 k-points) on 4 vCPUs (Intel Xeon).", "PBEsol relaxation (16 atoms, 24 k-points, spin-polarised, 5 steps): 10 s on 16 vCPUs (Intel Xeon).", "PBEsol single point with band energies, 2 runs (16 atoms, 100 k-points, spin-polarised): 12 s (bands at 45 k-points) and 15 s (bands at 8 k-points) on 16 vCPUs.", "PBEsol DFPT permittivity and Born charges with their ground state (16 atoms, 36 k-points, further k-points of its own for the field's response, spin-polarised): 66 s on 16 vCPUs (AMD EPYC).", "phono3py and FourPhonon, phonon Boltzmann transport with three-phonon scattering and randomly sampled four-phonon processes, after a fit of force constants to given forces (8 atoms, 1,445 three-phonon q-points): 5.3 min on 16 vCPUs (AMD EPYC).", "Together these used 11 vCPU-hours."]}}